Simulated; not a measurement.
{"step": "SiHF* → SiF* + H*", "face": "Mo(321)", "about": "Part of a network of reactions for the thermal atomic layer deposition of Mo on itself. The slab was cut from the crystal at rev-vdW-DF2's lattice (a = 3.149 Å), and is 8.2 Å thick, with its lowest 45% of atoms held. It has narrow (110) terraces, between close-packed steps. In rev-vdW-DF2's tests of this slab with Cl, CO and an adatom, a finer k-mesh than the energies' moved an energy of adsorption by up to 0.02 eV (0.9%), a wider cell (where the site was the same) by 0.010 eV (0.5%), and more held layers by 0.007 eV (0.4%), where the percentages are of those energies' mean size.", "method": "Plane-wave PAW DFT in our DFT code. rev-vdW-DF2 made the structures and vibrations, from starts that learned potentials proposed, and r²SCAN+rVV10, optB88-vdW and RPBE are single points on those structures. optB88-vdW is close kin to rev-vdW-DF2, so their agreement shows little, and RPBE has no dispersion, so it binds large fragments too weakly. A star marks what is adsorbed. Each fragment is alone in its cell on a clean face, where a film that grows is crowded and rough. Energies are electronic, with no zero-point energy unless they say so. The slab is Mo66, with its lowest 30 atoms held, in a cell of 1.11 nm² by 25 Å, with a dipole correction. Its k-mesh is 2×2 shifted for structures and 3×3 for energies, which are extrapolated from a Gaussian smearing of 0.2 eV. Each energy had a search for lower electronic states. rev-vdW-DF2's also tested for a magnet, and the other methods have spin only where it found one. Wavenumbers are with the slab held still, so by the reduced mass the stretch of a bond to one of its atoms is too low, by up to about half where that atom is much the lighter. Reactants and products are each at their lowest found, and apart, from runs that aren't among those timed here. Atoms count as bonded within 1.22 times the sum of their covalent radii plus 0.1 Å, and hollows of different stacking aren't told apart.", "search": "The learned potential PET-MAD began 18 scans and 40 guesses with the bonds half made, and refined the lowest, which it also tried at 24 other places. Another learned potential climbed from 32 copies of the lowest tops. DFT tried 2 of the lowest paths, and a lower one may exist. Moves between sites and conformers are taken to be faster than the step. One calculator jumped between all these structures, which is the likely cause of any warning on its trajectory's energy.", "known_errors": ["Against 15 barriers of small molecules on Ru, Rh, Ir and NiAl, derived from measurements (three are those of functionals that match molecular beams, one of them RPBE), the mean absolute error was 0.41 eV (46% of the mean size) in rev-vdW-DF2, 0.50 (55%) in r²SCAN+rVV10, 0.35 (39%) in optB88-vdW and 0.16 (18%) in RPBE. On average rev-vdW-DF2 put the 7 from the gas 0.56 eV (77%) too low, the 5 splittings on the surface 0.29 eV (31%) too low and the 3 recombinations 0.28 eV (22%) too high. In rev-vdW-DF2, 29 differences between them of over 0.2 eV (0.87 on average) were 58% off, and 86% had the right sign. So rev-vdW-DF2 missed our pass mark (0.2 eV and 25%, with differences under 50% off and 85% right in sign). RPBE met it. Trends between faces are barely tested. No measured case had a halogen, a precursor or a large ligand, or was on Mo or a silicide.", "A random 162 steps were searched again on PET-MAD alone, about three times as hard and from another seed. In rev-vdW-DF2 its top was over 0.1 eV lower (about 14% of a typical barrier) in 24, and that much higher in 11. Only 10 of the lower ones were converged saddles that lead to the products, and those were at most 0.5 eV lower.", "As a test of the program alone, VASP made r²SCAN+rVV10 single points on the same structures for 1099 steps of smaller fragments without spin. Its barriers differed from our DFT code's by a mean 0.004 eV (0.6% of their mean size), and by at most 0.03."], "outcome": "The top is a saddle that was converged on DFT's forces, with a negative curvature along its mode. DFT relaxations from its two sides gave the structures before and after it. Those could stop at 0.05 eV/Å, so either may be a shelf and no true minimum.", "top_above_the_reactants_eV": {"rev-vdW-DF2": 0.03, "r²SCAN+rVV10": 0.02, "optB88-vdW": 0.04, "RPBE": 0.01, "range": "0.03 eV, of values near zero (0.02 eV without RPBE)"}, "reaction_energy_eV": {"rev-vdW-DF2": -0.48, "r²SCAN+rVV10": -0.51, "optB88-vdW": -0.49, "RPBE": -0.51, "range": "0.03 eV, 6% of their mean size (0.03 eV without RPBE)", "signs": "agree"}, "rates": {"about": "By transition-state theory, at kT/h over the highest in free energy of the top and the two sides, with no tunnelling, diffusion or count of equivalent paths. Where two fragments meet, a constant is per site, and is to be multiplied by both coverages. The adsorbate's atoms vibrate harmonically on a rigid slab, with imaginary modes and those under 50 cm⁻¹ raised to that, which understates the entropy of what is loosely bound.", "°C": [200, 300, 400], "forward": {"rev-vdW-DF2_zero_point_change_to_the_top_eV": -0.05, "rev-vdW-DF2_prefactor_over_the_top_at_300_°C_per_s": "7.1e+12", "log10_rate_constant_per_s": {"rev-vdW-DF2": [13.0, 13.1, 13.1], "r²SCAN+rVV10": [13.0, 13.1, 13.1], "optB88-vdW": [12.9, 13.0, 13.0], "RPBE": [13.0, 13.1, 13.1], "range": [0.1, 0.1, 0.1], "range_without_RPBE": [0.1, 0.1, 0.1]}}, "backward": {"rev-vdW-DF2_zero_point_change_to_the_top_eV": -0.04, "rev-vdW-DF2_prefactor_over_the_top_at_300_°C_per_s": "5.0e+12", "log10_rate_constant_per_s": {"rev-vdW-DF2": [7.6, 8.6, 9.2], "r²SCAN+rVV10": [7.3, 8.4, 9.1], "optB88-vdW": [7.5, 8.4, 9.1], "RPBE": [7.4, 8.4, 9.1], "range": [0.3, 0.2, 0.1], "range_without_RPBE": [0.3, 0.2, 0.1]}}}, "in_rev-vdW-DF2": {"apart": {"SiHF*": "Si to 6 Mo; H to 1 Mo", "SiF*": "Si to 6 Mo", "H*": "H to 2 Mo"}, "along_the_path": {"before": {"eV_against_the_top_on_the_structures_mesh": -0.03, "parting_Si2–H3_Å": 1.73, "bonded": "Si to 6 Mo; H to 1 Mo"}, "top": {"eV_against_the_top_on_the_structures_mesh": 0.0, "parting_Si2–H3_Å": 1.95, "bonded": "Si to 5 Mo; H to 1 Mo"}, "after": {"eV_against_the_top_on_the_structures_mesh": -0.55, "parting_Si2–H3_Å": 3.4, "bonded": "Si to 6 Mo; H to 2 Mo"}}, "at_the_top": {"bonds_to_the_slab_Å": {"Si2–Mo(s)": [2.54, 2.56, 2.59, 2.79, 3.15], "H3–Mo(s)": [1.81]}, "own_bonds_Å": {"F1–Si2": 1.63}, "bader_charge_e": -0.59, "bader_charges_e": {"F1": -0.88, "Si2": 0.68, "H3": -0.4}, "work_function_eV": {"clean": 4.45, "with_it": 4.82}, "d_band_centre_of_the_bonded_atoms_when_clean_eV": -0.19, "largest_move_of_a_slab_atom_Å": 0.09, "wavenumbers_cm-1": "375i 88 151 192 223 254 466 790 1552", "structure_Å": "F1 0.00 0.00 2.30; Si2 0.07 -0.54 0.76; H3 0.16 -2.36 1.44; Mo(s) -1.03 -0.08 -1.51; Mo(s) 1.04 -1.96 -1.44; Mo(s) 1.96 0.44 -0.71; Mo(s) -2.98 -0.87 0.02; Mo(s) -0.97 -2.76 0.08"}}, "run_times": ["a search for a fragment's poses with the learned potential PET-MAD (69 atoms): 144 s on 16 vCPUs (AMD EPYC).", "a search for a step's saddles with the learned potential PET-MAD (69 atoms): 275 s on 16 vCPUs (AMD EPYC).", "rev-vdW-DF2 search for a saddle and its ends in our DFT code, with the learned potential PET-MAD choosing the steps (69 atoms): 635 s on 16 vCPUs (AMD EPYC).", "rev-vdW-DF2 relaxation of a slab in our DFT code (66 atoms): 29 s on 16 vCPUs (AMD EPYC).", "rev-vdW-DF2 single point on a slab in our DFT code, with a search for lower electronic states, 3 runs (66 to 69 atoms): 16 to 300 s each on 16 vCPUs (AMD EPYC).", "r²SCAN+rVV10 single point on a slab in our DFT code, with a search for lower electronic states, 2 runs (66 to 69 atoms): 117 to 341 s each on 16 vCPUs (AMD EPYC, Intel Xeon).", "optB88-vdW single point on a slab in our DFT code, with a search for lower electronic states, 2 runs (66 to 69 atoms): 36 to 51 s each on 16 vCPUs (AMD EPYC).", "RPBE single point on a slab in our DFT code, with a search for lower electronic states, 2 runs (66 to 69 atoms): 34 to 46 s each on 16 vCPUs (AMD EPYC).", "searches for saddles and their ends with a learned potential, and not DFT (69 atoms): 17 s on one shared H100.", "rev-vdW-DF2 force constants of an adsorbate by finite differences in our DFT code (69 atoms): 278 s on 16 vCPUs (AMD EPYC)."]}